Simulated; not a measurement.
{"series": "Core levels of the products of the adsorption of AlCl3 on the metals, nitrides and oxides that meet in selective deposition", "what_changes": "the surface", "about": "These values are gathered from the members' own records, and the series may have further members that aren't given here. A pair of members is compared in the methods that have both. The methods disagree on it if two put it in opposite orders, each by more than any stated margin, and it's otherwise too close to tell if one is within that margin. Signs are counted likewise. A percentage is null where the mean size is within the margin. Agreement between methods doesn't show that they're right.", "quantities": [{"quantity": "Al 2p3/2 binding energy from the Fermi level, in eV", "methods_and_checks": ["Plane-wave PAW DFT in VASP 6.6.1, as the difference of total energies with and without a core hole, corrected on a surface for the hole's periodic images. Each functional takes the same structure, which r²SCAN+rVV10 in our DFT code relaxed, mostly from a learned potential's proposal. Each element's binding energies are tied to one measured line, so the functionals' agreement on their size shows little, and it's their changes between members that test them. The runs have a frozen core, and on our test molecules r²SCAN's 2p shifts of Al, Si, P and S were on average 6 to 7% larger than all-electron PySCF's, by up to 0.6 eV, and some metals' were off by as large a share or more. A small shift whose initial- and final-state parts nearly cancel can be off by a larger one. A member with unlike atoms of an element gives the sort that its note names. Unless the quantity names an element, that atom can be of another element from one member to the next, as the one that binds comes first. Outside metals each face has its own zero, its vacuum level, so a change of binding energy between faces includes that of their potentials, and spectra wouldn't show it as it stands. Members can differ in their site and coverage, and their own records have the known errors."], "members": [{"member": "bare Co(0001)", "note": "2p3/2 of Al in AlCl, bonded to Cl, and to 3 Co of the surface; its sort is unchecked against measurements", "r²SCAN": 73.07, "RPBE": 73.01, "PBEsol": 73.02}, {"member": "bare Ru(0001)", "note": "2p3/2 of Al in AlCl2, bonded to 2 Cl, and to 3 Ru of the surface; its sort is unchecked against measurements", "r²SCAN": 72.99, "RPBE": 72.99, "PBEsol": 72.97}, {"member": "bare Mo(110)", "note": "2p3/2 of Al in AlCl, bonded to Cl, and to 4 Mo of the surface; its sort is unchecked against measurements", "r²SCAN": 72.49, "RPBE": 72.55, "PBEsol": 72.59}, {"member": "Mo(110), with half a layer of O in threefold hollows (2×1)", "note": "2p3/2 of Al in AlCl2, bonded to 2 Cl, and to 2 O of the surface; its sort is unchecked against measurements", "r²SCAN": 74.7, "RPBE": 74.62, "PBEsol": 74.48}, {"member": "bare W(110)", "note": "2p3/2 of Al in AlCl, bonded to Cl, and to 4 W of the surface; its sort is unchecked against measurements", "r²SCAN": 72.45, "RPBE": 72.52, "PBEsol": 72.56}], "agreement": {"margin": 0.1, "all methods": {"on_each_member's_sign": {"agree": 5, "disagree": 0}, "on_each_pair's_order": {"agree": 8, "disagree": 0, "too_close_to_tell": 2}}, "RPBE against r²SCAN": {"on_each_member's_sign": {"agree": 5, "disagree": 0}, "on_each_pair's_order": {"agree": 8, "disagree": 0, "too_close_to_tell": 2}, "mean_difference": -0.002, "mean_absolute_difference_as_percent_of_the_mean_size": 0.1, "mean_absolute_difference_in_changes_between_members_as_percent_of_their_mean_size": 8.3}, "PBEsol against r²SCAN": {"on_each_member's_sign": {"agree": 5, "disagree": 0}, "on_each_pair's_order": {"agree": 8, "disagree": 0, "too_close_to_tell": 2}, "mean_difference": -0.016, "mean_absolute_difference_as_percent_of_the_mean_size": 0.1, "mean_absolute_difference_in_changes_between_members_as_percent_of_their_mean_size": 15.9}}}, {"quantity": "shift from free AlCl3's Al bonded to 3 Cl, in eV", "methods_and_checks": ["Plane-wave PAW DFT in VASP 6.6.1, as the difference of total energies with and without a core hole, corrected on a surface for the hole's periodic images. Each functional takes the same structure, which r²SCAN+rVV10 in our DFT code relaxed, mostly from a learned potential's proposal. Each element's binding energies are tied to one measured line, so the functionals' agreement on their size shows little, and it's their changes between members that test them. The runs have a frozen core, and on our test molecules r²SCAN's 2p shifts of Al, Si, P and S were on average 6 to 7% larger than all-electron PySCF's, by up to 0.6 eV, and some metals' were off by as large a share or more. A small shift whose initial- and final-state parts nearly cancel can be off by a larger one. A member with unlike atoms of an element gives the sort that its note names. Unless the quantity names an element, that atom can be of another element from one member to the next, as the one that binds comes first. Outside metals each face has its own zero, its vacuum level, so a change of binding energy between faces includes that of their potentials, and spectra wouldn't show it as it stands. Members can differ in their site and coverage, and their own records have the known errors."], "members": [{"member": "bare Co(0001)", "note": "2p3/2 of Al in AlCl, bonded to Cl, and to 3 Co of the surface; counted from free AlCl3's Al bonded to 3 Cl; its sort is unchecked against measurements", "r²SCAN": -4.56, "RPBE": -4.6, "PBEsol": -4.28}, {"member": "bare Ru(0001)", "note": "2p3/2 of Al in AlCl2, bonded to 2 Cl, and to 3 Ru of the surface; counted from free AlCl3's Al bonded to 3 Cl; its sort is unchecked against measurements", "r²SCAN": -4.61, "RPBE": -4.53, "PBEsol": -4.27}, {"member": "bare Mo(110)", "note": "2p3/2 of Al in AlCl, bonded to Cl, and to 4 Mo of the surface; counted from free AlCl3's Al bonded to 3 Cl; its sort is unchecked against measurements", "r²SCAN": -5.52, "RPBE": -5.39, "PBEsol": -5.08}, {"member": "Mo(110), with half a layer of O in threefold hollows (2×1)", "note": "2p3/2 of Al in AlCl2, bonded to 2 Cl, and to 2 O of the surface; counted from free AlCl3's Al bonded to 3 Cl; its sort is unchecked against measurements", "r²SCAN": -2.85, "RPBE": -2.87, "PBEsol": -2.77}, {"member": "bare W(110)", "note": "2p3/2 of Al in AlCl, bonded to Cl, and to 4 W of the surface; counted from free AlCl3's Al bonded to 3 Cl; its sort is unchecked against measurements", "r²SCAN": -5.27, "RPBE": -5.19, "PBEsol": -4.93}], "agreement": {"margin": 0.1, "all methods": {"on_each_member's_sign": {"agree": 5, "disagree": 0}, "on_each_pair's_order": {"agree": 9, "disagree": 0, "too_close_to_tell": 1}}, "RPBE against r²SCAN": {"on_each_member's_sign": {"agree": 5, "disagree": 0}, "on_each_pair's_order": {"agree": 9, "disagree": 0, "too_close_to_tell": 1}, "mean_difference": 0.046, "mean_absolute_difference_as_percent_of_the_mean_size": 1.5, "mean_absolute_difference_in_changes_between_members_as_percent_of_their_mean_size": 7.3}, "PBEsol against r²SCAN": {"on_each_member's_sign": {"agree": 5, "disagree": 0}, "on_each_pair's_order": {"agree": 9, "disagree": 0, "too_close_to_tell": 1}, "mean_difference": 0.296, "mean_absolute_difference_as_percent_of_the_mean_size": 6.5, "mean_absolute_difference_in_changes_between_members_as_percent_of_their_mean_size": 12.9}}}, {"quantity": "Cl 2p3/2 binding energy from the Fermi level, in eV", "methods_and_checks": ["Plane-wave PAW DFT in VASP 6.6.1, as the difference of total energies with and without a core hole, corrected on a surface for the hole's periodic images. Each functional takes the same structure, which r²SCAN+rVV10 in our DFT code relaxed, mostly from a learned potential's proposal. Each element's binding energies are tied to one measured line, so the functionals' agreement on their size shows little, and it's their changes between members that test them. The runs have a frozen core, and on our test molecules r²SCAN's 2p shifts of Al, Si, P and S were on average 6 to 7% larger than all-electron PySCF's, by up to 0.6 eV, and some metals' were off by as large a share or more. A small shift whose initial- and final-state parts nearly cancel can be off by a larger one. A member with unlike atoms of an element gives the sort that its note names. Unless the quantity names an element, that atom can be of another element from one member to the next, as the one that binds comes first. Outside metals each face has its own zero, its vacuum level, so a change of binding energy between faces includes that of their potentials, and spectra wouldn't show it as it stands. Members can differ in their site and coverage, and their own records have the known errors."], "members": [{"member": "bare Co(0001)", "note": "2p3/2 of Cl, bonded to 3 Co of the surface; its sort is unchecked against measurements", "r²SCAN": 198.66, "RPBE": 198.67, "PBEsol": 198.7}, {"member": "bare Ru(0001)", "note": "2p3/2 of Cl, bonded to 3 Ru of the surface; its sort is unchecked against measurements", "r²SCAN": 198.8, "RPBE": 198.88, "PBEsol": 198.93}, {"member": "bare Mo(110)", "note": "2p3/2 of Cl, bonded to 3 Mo of the surface; its sort is unchecked against measurements", "r²SCAN": 199.42, "RPBE": 199.46, "PBEsol": 199.51}, {"member": "Mo(110), with half a layer of O in threefold hollows (2×1)", "note": "2p3/2 of Cl, bonded to 3 Mo of the surface; its sort is unchecked against measurements", "r²SCAN": 198.98, "RPBE": 199.04, "PBEsol": 199.09}, {"member": "bare W(110)", "note": "2p3/2 of Cl, bonded to 3 W of the surface; its sort is unchecked against measurements", "r²SCAN": 199.61, "RPBE": 199.66, "PBEsol": 199.7}], "agreement": {"margin": 0.1, "all methods": {"on_each_member's_sign": {"agree": 5, "disagree": 0}, "on_each_pair's_order": {"agree": 10, "disagree": 0}}, "RPBE against r²SCAN": {"on_each_member's_sign": {"agree": 5, "disagree": 0}, "on_each_pair's_order": {"agree": 10, "disagree": 0}, "mean_difference": 0.048, "mean_absolute_difference_as_percent_of_the_mean_size": 0.0, "mean_absolute_difference_in_changes_between_members_as_percent_of_their_mean_size": 6.3}, "PBEsol against r²SCAN": {"on_each_member's_sign": {"agree": 5, "disagree": 0}, "on_each_pair's_order": {"agree": 10, "disagree": 0}, "mean_difference": 0.092, "mean_absolute_difference_as_percent_of_the_mean_size": 0.0, "mean_absolute_difference_in_changes_between_members_as_percent_of_their_mean_size": 7.9}}}, {"quantity": "shift from free AlCl3's Cl bonded to Al, in eV", "methods_and_checks": ["Plane-wave PAW DFT in VASP 6.6.1, as the difference of total energies with and without a core hole, corrected on a surface for the hole's periodic images. Each functional takes the same structure, which r²SCAN+rVV10 in our DFT code relaxed, mostly from a learned potential's proposal. Each element's binding energies are tied to one measured line, so the functionals' agreement on their size shows little, and it's their changes between members that test them. The runs have a frozen core, and on our test molecules r²SCAN's 2p shifts of Al, Si, P and S were on average 6 to 7% larger than all-electron PySCF's, by up to 0.6 eV, and some metals' were off by as large a share or more. A small shift whose initial- and final-state parts nearly cancel can be off by a larger one. A member with unlike atoms of an element gives the sort that its note names. Unless the quantity names an element, that atom can be of another element from one member to the next, as the one that binds comes first. Outside metals each face has its own zero, its vacuum level, so a change of binding energy between faces includes that of their potentials, and spectra wouldn't show it as it stands. Members can differ in their site and coverage, and their own records have the known errors."], "members": [{"member": "bare Co(0001)", "note": "2p3/2 of Cl, bonded to 3 Co of the surface; counted from free AlCl3's Cl bonded to Al; its sort is unchecked against measurements", "r²SCAN": -2.76, "RPBE": -2.89, "PBEsol": -2.64}, {"member": "bare Ru(0001)", "note": "2p3/2 of Cl, bonded to 3 Ru of the surface; counted from free AlCl3's Cl bonded to Al; its sort is unchecked against measurements", "r²SCAN": -2.58, "RPBE": -2.6, "PBEsol": -2.34}, {"member": "bare Mo(110)", "note": "2p3/2 of Cl, bonded to 3 Mo of the surface; counted from free AlCl3's Cl bonded to Al; its sort is unchecked against measurements", "r²SCAN": -2.38, "RPBE": -2.44, "PBEsol": -2.2}, {"member": "Mo(110), with half a layer of O in threefold hollows (2×1)", "note": "2p3/2 of Cl, bonded to 3 Mo of the surface; counted from free AlCl3's Cl bonded to Al; its sort is unchecked against measurements", "r²SCAN": -2.36, "RPBE": -2.4, "PBEsol": -2.19}, {"member": "bare W(110)", "note": "2p3/2 of Cl, bonded to 3 W of the surface; counted from free AlCl3's Cl bonded to Al; its sort is unchecked against measurements", "r²SCAN": -1.91, "RPBE": -1.99, "PBEsol": -1.83}], "agreement": {"margin": 0.1, "all methods": {"on_each_member's_sign": {"agree": 5, "disagree": 0}, "on_each_pair's_order": {"agree": 9, "disagree": 0, "too_close_to_tell": 1}}, "RPBE against r²SCAN": {"on_each_member's_sign": {"agree": 5, "disagree": 0}, "on_each_pair's_order": {"agree": 9, "disagree": 0, "too_close_to_tell": 1}, "mean_difference": -0.066, "mean_absolute_difference_as_percent_of_the_mean_size": 2.8, "mean_absolute_difference_in_changes_between_members_as_percent_of_their_mean_size": 13.5}, "PBEsol against r²SCAN": {"on_each_member's_sign": {"agree": 5, "disagree": 0}, "on_each_pair's_order": {"agree": 9, "disagree": 0, "too_close_to_tell": 1}, "mean_difference": 0.158, "mean_absolute_difference_as_percent_of_the_mean_size": 6.6, "mean_absolute_difference_in_changes_between_members_as_percent_of_their_mean_size": 19.8}}}, {"quantity": "shift from the substrate's own line, of a surface atom that the species has changed, in eV", "methods_and_checks": ["Plane-wave PAW DFT in VASP 6.6.1, as the difference of total energies with and without a core hole, corrected on a surface for the hole's periodic images. Each functional takes the same structure, which r²SCAN+rVV10 in our DFT code relaxed, mostly from a learned potential's proposal. Each element's binding energies are tied to one measured line, so the functionals' agreement on their size shows little, and it's their changes between members that test them. The runs have a frozen core, and on our test molecules r²SCAN's 2p shifts of Al, Si, P and S were on average 6 to 7% larger than all-electron PySCF's, by up to 0.6 eV, and some metals' were off by as large a share or more. A small shift whose initial- and final-state parts nearly cancel can be off by a larger one. A member with unlike atoms of an element gives the sort that its note names. Unless the quantity names an element, that atom can be of another element from one member to the next, as the one that binds comes first. Outside metals each face has its own zero, its vacuum level, so a change of binding energy between faces includes that of their potentials, and spectra wouldn't show it as it stands. Members can differ in their site and coverage, and their own records have the known errors."], "members": [{"member": "bare Co(0001)", "note": "2p3/2 of surface Co bonded to 9 Co, and to Cl of the species; its own record has a doubt; its sort is unchecked against measurements", "r²SCAN": -0.09, "RPBE": -0.17, "PBEsol": -0.18}, {"member": "bare Ru(0001)", "note": "3d5/2 of surface Ru bonded to 9 Ru, and to Cl of the species; its sort is unchecked against measurements", "r²SCAN": -0.26, "RPBE": -0.25, "PBEsol": -0.22}, {"member": "bare Mo(110)", "note": "3d5/2 of surface Mo bonded to 10 Mo, and to Cl of the species; its sort is unchecked against measurements", "r²SCAN": -0.15, "RPBE": -0.17, "PBEsol": -0.16}, {"member": "Mo(110), with half a layer of O in threefold hollows (2×1)", "note": "3d5/2 of surface Mo bonded to O and 10 Mo, and to Cl of the species; its sort is unchecked against measurements", "r²SCAN": 0.23, "RPBE": 0.18, "PBEsol": 0.18}, {"member": "bare W(110)", "note": "4f7/2 of surface W bonded to 10 W, and to Cl of the species; its sort is unchecked against measurements", "r²SCAN": -0.15, "RPBE": -0.14, "PBEsol": -0.13}], "agreement": {"margin": 0.1, "all methods": {"on_each_member's_sign": {"agree": 4, "disagree": 0, "too_close_to_tell": 1}, "on_each_pair's_order": {"agree": 4, "disagree": 0, "too_close_to_tell": 6}}, "RPBE against r²SCAN": {"on_each_member's_sign": {"agree": 4, "disagree": 0, "too_close_to_tell": 1}, "on_each_pair's_order": {"agree": 5, "disagree": 0, "too_close_to_tell": 5}, "mean_difference": -0.026, "mean_absolute_difference_as_percent_of_the_mean_size": 19.3, "mean_absolute_difference_in_changes_between_members_as_percent_of_their_mean_size": 23.1}, "PBEsol against r²SCAN": {"on_each_member's_sign": {"agree": 4, "disagree": 0, "too_close_to_tell": 1}, "on_each_pair's_order": {"agree": 4, "disagree": 0, "too_close_to_tell": 6}, "mean_difference": -0.018, "mean_absolute_difference_as_percent_of_the_mean_size": 23.9, "mean_absolute_difference_in_changes_between_members_as_percent_of_their_mean_size": 31.7}}}]}